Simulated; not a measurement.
{"formula": "Ni2MnSbO6", "space_group": "P1", "property": "refractive index and optical absorption", "method": {"name": "r²SCAN+U by independent particles, moved to HSE06's gap, without excitons, local fields, phonons or spin–orbit coupling", "program": "dft", "known_error": "We have no test on magnets, and in our tests on 54 other crystals with direct gaps over 1.2 eV, it missed the refractive index measured below the gap by 3% on average."}, "notes": ["The onsets share the error of HSE06's gap. In our tests on 44 magnetic insulators of 3d metals, HSE06 missed the measured gap, mostly an edge of absorption, by 0.7 eV on average, and was usually too wide.", "Coordinates of k are in the reciprocal axes of the conventional cell.", "The remaining notes are on the crystal's structure and ground state.", "In our tests on oxides, the gap in r²SCAN with a U missed measured ones by 0.5 eV on average, and was about as often too wide as too narrow.", "r²SCAN+U can choose the wrong magnetic order, or give one to a crystal that really has none."], "caution": "Some of these results are doubtful; see the notes after them.", "structure": {"cell": {"a": 5.043, "b": 5.126, "c": 5.401, "alpha": 62.68, "beta": 89.71, "gamma": 61.68}, "sites": [["Ni", "1a", 0, 0, 0], ["Ni", "1a", 0.4916, 0.0123, 0.4902], ["Mn", "1a", 0.2902, 0.4225, 0.884], ["Sb", "1a", 0.7953, 0.4123, 0.3935], ["O", "1a", 0.0828, 0.2347, 0.1799], ["O", "1a", 0.1891, 0.2351, 0.6849], ["O", "1a", 0.4075, 0.5149, 0.177], ["O", "1a", 0.5758, 0.5197, 0.6834], ["O", "1a", 0.7077, 0.8798, 0.2036], ["O", "1a", 0.8881, 0.9364, 0.6721]], "relaxed_in": "r²SCAN+U (U = 2.4 eV on Ni and 1.7 eV on Mn)", "starting_structure": "a calculated one from the Alexandria database"}, "values": {"refractive_index_at_long_wavelengths": 2.15, "electronic_permittivity": 4.61, "refractive_index_at_589_nm": 2.26, "refractive_index_at_589_nm_by_polarisation": {"at 58° from a": 2.14, "at 18° from c": 2.3, "at 36° from a": 2.34}, "birefringence_at_long_wavelengths": 0.16, "birefringence_at_589_nm": 0.202, "abbe_number": null, "onset_of_direct_absorption_at_1_per_μm_eV": 2.55, "onset_above_band_gap_eV": 0.11, "onset_of_direct_absorption_at_10_per_μm_eV": 3.18, "direct_absorption_at_589_nm_per_μm": 0, "efficiency_of_an_ideal_solar_cell_0.5_μm_thick_by_direct_absorption_percent": 10.5}, "ground_state": {"method": "r²SCAN+U", "program": "dft", "energy_above_hull_meV_per_atom": 34, "magnetic_order": "ferrimagnetic"}, "notes_on_the_results": {"notes": ["Every transition is moved up by 1.33 eV, which makes the least direct gap 2.54 eV, as in HSE06. The band gap in HSE06 is 2.44 eV, and without phonons nothing is absorbed between the two.", "The transition across r²SCAN+U's least direct gap, at a point near k = (0.37, 0.32, 0.47), is weak: its Kane energy 2|p|²/m is 0.05 eV, as a mean over polarisations. No transition at that point up to 3.0 eV higher has a mean Kane energy of 1 eV.", "Some polarisation reaches 1 per μm at 2.54 eV, and at 2.64 eV all of them do, a spread of 0.10 eV. The first polarisation lies at 66° from a and the last at 39° from a, 80° apart.", "Up to 10 eV, the mean ε₂, smoothed by 0.1 eV, has 5 peaks, of which the lowest in energy and the most prominent are 0.96 at 2.8 eV, 1.5 at 3.3 eV, 4.2 at 5.9 eV and 4.9 at 7.3 eV.", "The mean index rises by 0.2216 from 656 to 486 nm, for an Abbe number of 5.7, which doesn't count, since the crystal absorbs at or near those wavelengths.", "Sunlight (AM1.5G) offers 7.0 mA/cm² above the band gap of 2.44 eV, of which a film 500 nm thick on a mirror, with no reflection at its front, absorbs 5.3 by direct transitions. With only the radiative loss of a perfect absorber with that gap, a film's efficiency would be 10.5%. That is as uncertain as the absorption near the edge.", "The shift exceeds the gap that it corrects, so the strength of the absorption near the edge is uncertain. Where that absorption is strong, the index is uncertain too, even at long wavelengths. In a magnet one shift for all transitions is crude, and those within an ion's own shell, which colour many such crystals, are missing. If p, d or f levels of Sb form a band edge, spin–orbit coupling mixes them, which can brighten a weak or forbidden transition, though not one that parity forbids, and can shrink the spread between polarisations."]}, "run_times": {"this_property": ["HSE06 single point with band energies (10 atoms, 4×4×4 k-mesh, bands at 3 k-points, spin-polarised): 32 s on 16 vCPUs (AMD EPYC).", "r²SCAN+U single point with independent-particle optics (10 atoms, 392 k-points, 94 bands, k·p interpolation between the k-points, spin-polarised): 97 s on 16 vCPUs (AMD EPYC).", "r²SCAN+U single point with independent-particle optics (10 atoms, 392 k-points, 1 k-point for the optics, 28 empty bands, spin-polarised): 75 s on 16 vCPUs (AMD EPYC).", "Together these used 54 vCPU-minutes."]}}